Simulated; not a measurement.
{"formula": "La2Pt6InB", "space_group": "R-3m", "property": "plasma frequency and Fermi velocity", "method": {"name": "r²SCAN", "program": "The DFT code and BoltzTraP2 26.3.1", "known_error": "In our tests on 28 metals, its plasma frequencies missed the measured ones by 13% in the median and were mostly too high, most of all in the magnets Fe and FeSn, at 1.7 and 2.6 times the measured."}, "notes": ["BoltzTraP2 interpolated the bands from 1456 irreducible k-points. The sums over the Fermi surface are at 300 K, without spin–orbit coupling. The plasma frequency is Drude's, unscreened. All electrons are taken to have one mean free path λ, which isn't calculated. Correlations that make electrons heavier are left out."], "values": {"plasma_frequency_eV": 1.98, "rms_fermi_velocity_1e5_m_per_s": 3.83, "resistivity_times_mean_free_path_1e-16_ohm_m2": 53.1, "lowest_plasma_frequency_eV": 1.85, "highest_plasma_frequency_eV": 2.04, "resistivity_times_mean_free_path_along_best_axis_1e-16_ohm_m2": 50.9, "resistivity_times_mean_free_path_along_worst_axis_1e-16_ohm_m2": 58.2}, "structure": {"cell": {"a": 5.791, "c": 39.57}, "sites": [["La", "6c", 0, 0, 0.1098], ["La", "6c", 0, 0, 0.2792], ["Pt", "18h", 0.1552, 0.8448, 0.1968], ["Pt", "18h", 0.1619, 0.8381, 0.6359], ["In", "6c", 0, 0, 0.4191], ["B", "3a", 0, 0, 0], ["B", "3b", 0, 0, 0.5]], "relaxed_in": "r²SCAN", "starting_structure": "a calculated one from the Alexandria database"}, "ground_state": {"method": "r²SCAN", "program": "dft", "energy_above_hull_meV_per_atom": 28, "magnetic_order": "none"}, "notes_on_the_results": {"notes": ["The plasma frequency is 2.04 eV in the ab plane and 1.85 along c, with a root mean square of 1.98. On their own k-mesh, these sums have 0.19 states per eV and atom at the Fermi level.", "The resistivity times λ is 50.9 × 10⁻¹⁶ Ω m² in the ab plane and 58.2 along c, with a harmonic mean of 53.1."]}, "run_times": {"this_property": ["r²SCAN single point with band energies, 11 runs (20 atoms, 121 k-points): from 12 s (bands at 80 k-points) to 3.0 min (bands at 515 k-points) on 16 vCPUs, summing to 15 min.", "BoltzTraP2, band interpolation and Boltzmann transport, 5 runs (20 atoms, 7 bands): from 3 s (32 irreducible k-points) to 12 s (1,456 irreducible k-points) on 4 vCPUs (Intel Xeon), summing to 27 s.", "Together these used 3.9 vCPU-hours."]}}